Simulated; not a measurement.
{"formula": "RbHgClF2", "space_group": "P4/mmm", "property": "spin–orbit splittings at the band edges", "method": {"name": "r²SCAN with spin–orbit coupling", "program": "dft", "known_error": "In our tests on 11 semiconductors with no atom heavier than tellurium, r²SCAN's split-off energies were typically 5% under the measured ones (in Carrier and Wei, arXiv:cond-mat/0403409), while its gaps are usually too narrow, and its spin splittings have had only one test against measurement (Sakano et al., arXiv:1205.3005)."}, "notes": ["The bands, and so the gap, were made self-consistent with spin–orbit coupling, with no atom moved.", "The crystal has an inversion, which with time reversal keeps every level twofold, so no band's spins are split."], "structure": {"cell": {"a": 4.612, "c": 5.192}, "sites": [["Rb", "1a", 0, 0, 0], ["Hg", "1d", 0.5, 0.5, 0.5], ["Cl", "1c", 0.5, 0.5, 0], ["F", "2e", 0, 0.5, 0.5]], "relaxed_in": "r²SCAN", "starting_structure": "a calculated one from the Alexandria database"}, "values": {"r²SCAN_gap_without_the_coupling_eV": 0.76, "r²SCAN_gap_with_the_coupling_eV": 0.67, "valence_top_at": "A", "conduction_bottom_at": "Γ", "valence_spin_splitting_meV": 0, "valence_spin_splitting_coefficient_α_eV_Å": 0, "conduction_spin_splitting_meV": 0, "conduction_spin_splitting_coefficient_α_eV_Å": 0}, "ground_state": {"method": "r²SCAN", "program": "dft", "energy_above_hull_meV_per_atom": 61, "magnetic_order": "none"}, "notes_on_the_results": {"notes": ["Without the coupling, neither edge is a threefold level that lies clear of the other bands, so no split-off energy is given.", "The remaining notes are on the crystal's structure and ground state.", "At its size, the gap in r²SCAN is typically 20 to 40% too narrow, by our tests, and can be under half the real one."]}, "run_times": {"this_property": ["r²SCAN+SOC single point with band energies (5 atoms, 128 k-points, with a search for the band edges over many further k-points): 6 s on 16 vCPUs (Intel Xeon)."]}}